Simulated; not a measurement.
{"formula": "ScMn6Sn6", "space_group": "P6/mmm", "property": "magnetic ground state among collinear orders", "method": {"name": "r²SCAN", "program": "dft", "known_error": "On metals of V to Ni other than oxides and halides in our tests, it told rightly whether a magnet has a net moment or is an antiferromagnet in 82 of 96, made strong magnets' net moments 14% too large on average, and gave moments to 13 of 22 that have no magnetic order. Its competing phases and elements may have used one too. Put on one zero, their energies agreed within 0.13 meV per atom in nine of ten, but about one magnetic run in fifty ended in another state."}, "notes": ["The moments are spins alone, and a site's is that within a sphere whose radius is about 0.4 of its atom's shortest bond.", "A label such as Sn2 counts that element's sites, in the structure's order.", "The values with spin–orbit coupling rest on a further run, with no atom moved and the spins started along c. All the others leave it out.", "r²SCAN can give a metal moments that are too large, or that the real one lacks, and can choose the wrong order.", "r²SCAN's large moments on Mn made several metals' volumes over 5% too large in our tests."], "caution": "Some of these results are doubtful; see the notes after them.", "structure": {"cell": {"a": 5.57, "c": 9.061}, "sites": [["Sc", "1a", 0, 0, 0], ["Mn", "6i", 0.5, 0, 0.2466], ["Sn", "2c", "1/3", "2/3", 0], ["Sn", "2d", "1/3", "2/3", 0.5], ["Sn", "2e", 0, 0, 0.3324]], "relaxed_in": "r²SCAN", "starting_structure": "a calculated one from the Materials Project"}, "values": {"magnetic_order": "antiferromagnetic", "kind_of_order_is_decided_in_this_method": false, "net_moment_μB_per_formula_unit": 0.0, "site_moments_μB": {"Mn": [3.57, -3.57, 3.47, -3.47], "Sn2": [0.08, -0.08]}, "with_spin_orbit": {"sizes_of_spin_moments_μB": {"Mn": 3.5}}, "without_it_on_the_same_k_points": {"sizes_of_spin_moments_μB": {"Mn": 3.5}}, "list_of_orders": [{"order": "parallel spins", "energy_meV_per_magnetic_atom": 0}, {"order": "spins opposed in none of the Mn–Mn pairs at 2.80 Å, all at 4.48 Å and none at 4.60 Å", "energy_meV_per_magnetic_atom": 2.2}, {"order": "the ground state's order (spins opposed in 1/3 of the Mn–Mn pairs at 2.80 Å, 2/3 at 4.48 Å and 1/3 at 4.60 Å)", "energy_meV_per_magnetic_atom": 2.7}, {"order": "spins opposed in 1/3 of the Mn–Mn pairs at 2.80 Å, 1/3 at 4.48 Å and 1/3 at 4.60 Å", "energy_meV_per_magnetic_atom": 32}]}, "measured": ["The measured magnetic order is antiferromagnetic, in a flat spiral of ferromagnetic (001) layers, at 2 K, by neutron diffraction (Venturini et al., Journal of Alloys and Compounds, 1996).", "The measured ordered moment of its Mn atoms is about 2.15 μB, at 2 K, by neutron diffraction (Venturini et al., Journal of Alloys and Compounds, 1996).", "A real order can be non-collinear, or repeat over a longer distance than any of the few arrangements that are calculated.", "An ordered moment that is measured by neutrons includes the orbital part, and in an antiferromagnet is lowered by zero-point fluctuations of the spins, while a calculated one is the spin within a sphere."], "ground_state": {"method": "r²SCAN", "program": "dft", "energy_above_hull_meV_per_atom": 3}, "notes_on_the_results": {"notes": ["By their coarse meshes of k-points, the list's energies can be several meV off.", "The magnetic order is undecided, since the lowest states are too close to rank with confidence. One of them has a net moment of 20.0 μB per formula unit, and the values are for another. Spins are opposed in 1/3 of the Mn–Mn pairs at 2.78 Å. The spins form (101) layers 2.1 Å apart, two up and two down.", "This is the lowest state found from 15 collinear starts. The list's distances and energies, per Mn, are from rougher runs with fewer k-points, on the structure relaxed from parallel spins. With the two compared states relaxed and with the full k-points, this state lies 3.5 meV per Mn below parallel spins. The list leaves out further states, from +33 up.", "In its magnetic order, a distortion strains the crystal by up to 0.7% and shifts atoms by up to 0.03 Å, which is averaged out in the structure that is given."]}}